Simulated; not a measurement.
{"formula": "C20H20N2NiO10", "space_group": "P-1", "property": "Bader charges", "method": {"name": "r²SCAN+rVV10, with Bader's analysis of the density", "program": "our DFT code", "known_error": "In our tests on over 100 crystals, our DFT code's and VASP's mean charges of an element differed by 0.01 e in the median, and by about 0.3 e at most, in perchlorates, where our DFT code's match a calculation with all the electrons."}, "notes": ["Sites are numbered by element in the order of the structure's list, and are given only where an element's atoms differ by 0.05 e or more.", "A Bader charge is not an oxidation state: in a salt it's usually smaller, and in an alloy it also counts how the atoms share the space.", "Our own script averages the atoms' charges, and gives any maximum of the density on a bond between two like atoms of a non-metal or metalloid to those atoms.", "The remaining notes are on the crystal's structure and ground state.", "Without a U, the gap in r²SCAN+rVV10 of a compound with moments on an open d shell can be several times too narrow.", "r²SCAN+rVV10 can choose the wrong magnetic order, or give one to a crystal that really has none."], "caution": "The crystal's structure or ground state is in some doubt; see the notes after the results.", "values": {"mean_charges_e": {"N": -1.35, "H": 0.35, "Ni": 1.38, "C": 0.35, "O": -1.26}, "charges_of_unlike_sites_e": {"H1": 0.64, "H2": 0.08, "H3": 0.51, "H4": 0.64, "H5": 0.64, "H6": 0.12, "H7": 0.07, "H8": 0.64, "H9": 0.07, "H10": 0.05, "C1": 1.42, "C2": -0.01, "C3": 1.76, "C4": -0.04, "C5": 0.44, "C6": 0.01, "C7": -0.01, "C8": -0.03, "C9": -0.03, "C10": -0.02}, "mean_basin_volumes_Å3": {"N": 12.7, "H": 4.2, "Ni": 8.9, "C": 9.3, "O": 16.6}}, "structure": {"cell": {"a": 7.017, "b": 8.394, "c": 9.081, "alpha": 108.56, "beta": 109.68, "gamma": 91.56}, "sites": [["N", "2i", 0.2154, 0.4936, 0.3347], ["H", "2i", 0.0728, 0.2765, 0.9461], ["H", "2i", 0.1525, 0.9021, 0.4556], ["H", "2i", 0.2094, 0.3976, 0.2291], ["H", "2i", 0.2551, 0.1686, 0.9608], ["H", "2i", 0.2354, 0.8477, 0.1784], ["H", "2i", 0.3081, 0.2033, 0.3725], ["H", "2i", 0.3149, 0.653, 0.8867], ["H", "2i", 0.3975, 0.9662, 0.1566], ["H", "2i", 0.3964, 0.1479, 0.637], ["H", "2i", 0.3974, 0.3708, 0.8928], ["Ni", "1a", 0, 0, 0], ["C", "2i", 0.1764, 0.6462, 0.3191], ["C", "2i", 0.1849, 0.7803, 0.4674], ["C", "2i", 0.2182, 0.8915, 0.7654], ["C", "2i", 0.227, 0.7535, 0.6148], ["C", "2i", 0.265, 0.4614, 0.4809], ["C", "2i", 0.269, 0.5913, 0.6266], ["C", "2i", 0.3119, 0.3016, 0.4851], ["C", "2i", 0.3166, 0.5554, 0.7752], ["C", "2i", 0.3594, 0.2712, 0.6327], ["C", "2i", 0.3609, 0.3974, 0.7781], ["O", "2i", 0.0717, 0.8605, 0.807], ["O", "2i", 0.1376, 0.6627, 0.1793], ["O", "2i", 0.1632, 0.2219, 0.0186], ["O", "2i", 0.2622, 0.958, 0.1659], ["O", "2i", 0.3497, 0.0236, 0.8358]], "relaxed_in": "r²SCAN+rVV10", "starting_structure": "a measured one from the Crystallography Open Database"}, "ground_state": {"method": "r²SCAN+rVV10", "program": "our DFT code", "energy_above_hull_meV_per_atom": 135, "magnetic_order": "ferromagnetic", "kind_of_order_is_decided_in_this_method": false}, "notes_on_the_results": {"notes": ["The remaining notes are on the crystal's structure and ground state.", "The magnetic order is undecided, since the lowest states are too close to rank with confidence. The spins lie 7.0 Å or more apart and hardly couple, so they would be paramagnetic at all but the lowest temperatures."]}, "run_times": {"this_property": ["Our DFT code, r²SCAN+rVV10 single point with Bader charges (53 atoms, 96 k-points, spin-polarised): 87 s on 16 vCPUs (AMD EPYC)."]}}